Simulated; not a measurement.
{"formula": "GaGeTe", "space_group": "R-3m", "property": "Seebeck coefficient against doping and temperature", "of": {"carriers": "electrons"}, "method": {"name": "Boltzmann equation at a constant relaxation time, on r²SCAN's bands with spin–orbit coupling and without rVV10", "program": "The DFT code and BoltzTraP2 26.3.1", "known_error": "In our tests on 18 doped crystals with gaps under 1 eV in r²SCAN, it missed 76 measured coefficients by 24 μV/K in the median, and nine in ten by under 100. Our checks add no k-points between the lines that a note describes, so a value can occasionally be off by several times what they show, above all where many bands cross near an edge, as in a supercell."}, "notes": ["Each mass is that of one parabolic band with as many electrons and the same conductivity or Seebeck coefficient. Those are of the electrons alone, and count the undoped crystal's own among them.", "The values without an axis are for grains of all orientations side by side.", "While one sign of carrier conducts, the coefficient depends on how the relaxation time changes with energy, and not on its length. The second set of values has scattering in proportion to the density of states, which in doped crystals missed measurements by more, nearly always falling short, and sometimes had the wrong sign.", "The highest power factor is sought among the dopings of 10¹⁷ to 10²¹ per cm³ that give the coefficient the carriers' own sign, and leave the Fermi level within 0.5 eV of the gap.", "Doping only moves the Fermi level in the static crystal's bands, which is crude at 10²¹ per cm³. Phonon drag and polarons are left out, and whether the crystal can be so doped or so heated isn't calculated.", "The remaining notes are on the crystal's structure and ground state.", "Without spin–orbit coupling, a narrow gap in r²SCAN+rVV10 of a compound of Sb, Te, Hg or Tl can be too wide as well as too narrow."], "caution": "Some of these results are doubtful; see the notes after them.", "structure": {"cell": {"a": 4.05, "c": 35.078}, "sites": [["Ga", "6c", 0, 0, 0.2472], ["Ge", "6c", 0, 0, 0.178], ["Te", "6c", 0, 0, 0.3835]], "relaxed_in": "r²SCAN+rVV10", "starting_structure": "a calculated one from the Materials Project"}, "values": {"net_doping_per_cm3": [1e+18, 1e+19, 1e+20, 1e+21], "seebeck_coefficient_microvolt_per_K": {"300 K": [-478, -285, -117, -23], "600 K": [-509, -372, -185, -45], "900 K": [-183, -378, -227, -67]}, "seebeck_coefficient_with_scattering_by_density_of_states_microvolt_per_K": {"300 K": [-354, -185, -82, -9], "600 K": [-300, -304, -142, -18], "900 K": [114, -236, -182, -29]}, "seebeck_coefficient_by_axis_microvolt_per_K": {"a": {"300 K": [-479, -286, -120, -23], "600 K": [-547, -376, -188, -47], "900 K": [-355, -404, -230, -71]}, "c": {"300 K": [-477, -282, -111, -21], "600 K": [-423, -364, -178, -40], "900 K": [43, -316, -218, -56]}}, "conductivity_over_relaxation_time_1e18_per_ohm_m_s": {"300 K": [0.13, 1.3, 12, 93], "600 K": [0.13, 1.2, 11, 91], "900 K": [0.5, 1.2, 11, 87]}, "conductivity_over_relaxation_time_by_axis_1e18_per_ohm_m_s": {"a": {"300 K": [0.14, 1.3, 13, 100], "600 K": [0.14, 1.3, 12, 100], "900 K": [0.42, 1.3, 12, 99]}, "c": {"300 K": [0.11, 1.1, 10, 71], "600 K": [0.12, 1.0, 9.6, 69], "900 K": [0.64, 1.1, 8.8, 65]}}, "undoped_seebeck_coefficient_microvolt_per_K": {"300 K": -56, "600 K": -93, "900 K": -101}, "undoped_seebeck_coefficient_with_scattering_by_density_of_states_microvolt_per_K": {"300 K": 492, "600 K": 267, "900 K": 164}, "undoped_seebeck_coefficient_by_axis_microvolt_per_K": {"a": {"300 K": -557, "600 K": -374, "900 K": -302}, "c": {"300 K": 390, "600 K": 186, "900 K": 118}}, "undoped_conductivity_over_relaxation_time_1e18_per_ohm_m_s": {"300 K": 0.00017, "600 K": 0.055, "900 K": 0.48}, "undoped_conductivity_over_relaxation_time_by_axis_1e18_per_ohm_m_s": {"a": {"300 K": 0.00012, "600 K": 0.041, "900 K": 0.37}, "c": {"300 K": 0.00026, "600 K": 0.082, "900 K": 0.68}}, "undoped_carriers_of_each_sign_per_cm3": {"300 K": 630000000000000.0, "600 K": 2.4e+17, "900 K": 2.3e+18}, "fermi_level_above_the_conduction_band_bottom_eV": {"300 K": [-0.06, 0.0, 0.09, 0.39], "600 K": [-0.2, -0.08, 0.06, 0.38], "900 K": [-0.28, -0.17, 0.02, 0.37]}, "conductivity_mass_in_electron_masses": {"300 K": [0.22, 0.22, 0.24, 0.3], "600 K": [0.24, 0.24, 0.25, 0.31], "900 K": [0.25, 0.25, 0.26, 0.32]}, "seebeck_mass_in_electron_masses": {"300 K": [0.89, 0.9, 0.94, 0.75], "600 K": [0.91, 0.91, 0.91, 0.76], "900 K": [0.88, 0.88, 0.87, 0.76]}, "highest_power_factor_over_relaxation_time_1e10_W_per_m_K2_s": {"300 K": 17, "600 K": 40, "900 K": 64}, "doping_at_that_power_factor_per_cm3": {"300 K": 8e+19, "600 K": 2e+20, "900 K": 2e+20}, "seebeck_coefficient_at_that_power_factor_microvolt_per_K": {"300 K": -134, "600 K": -153, "900 K": -158}, "gap_of_these_bands_eV": 0.48}, "ground_state": {"method": "r²SCAN+rVV10", "program": "dft", "energy_above_hull_meV_per_atom": 0, "magnetic_order": "none"}, "notes_on_the_results": {"notes": ["The undoped crystal's own electrons and holes change the coefficient by 10 μV/K or more up to 10¹⁸ per cm³ at 600 K and up to 10¹⁹ at 900 K, and the second set's often at heavier doping and lower temperature too. Those values hang on the gap, and on giving electrons and holes the same relaxation time. r²SCAN usually makes a gap too narrow. HSE06 gives these bands a gap of 0.80 eV.", "The bands have a gap of 0.48 eV, against a gap of 0.55 eV without spin–orbit coupling.", "Within 0.3 eV of their bottom, the conduction bands have minima at the zone-boundary point k = (0, 0, 1.5) (one valley) and at a point near k = (0, 0.44, 0.59) (6 valleys, 0.02 eV higher). Here k is in the reciprocal axes of the conventional cell. Valleys with a barrier of under 15 meV between them count as one. Where two bands cross, the interpolation can make the crossing look like a valley.", "The sums count the calculated bands' states within 1.2 eV of the band edges, with BoltzTraP2's limit on the Fermi function's argument (fd._FD_XMAX) set to 60. For the second set, our script finds the mean squared velocity at each energy in bins of 0.005 meV, on up to eight randomly shifted k-meshes.", "BoltzTraP2 interpolated the bands from 1,100 k-points that symmetry leaves distinct, and misses further points near the edges by about 1 meV. The crystal's lattice planes lie up to 11.7 Å apart, so each k-point near a band edge was put on a line of 16 across the zone, at right angles to those planes. As a check, the sums were repeated with lines of half as many, and with a Fourier series that is smoother from one line to the next, each time with other random shifts. That changes the given tables of Seebeck coefficients and conductivities by 2% or less, with a coefficient's size taken as at least 86 μV/K and at most 500.", "The undoped values hang on the gap, and the coefficient above all on the assumption that electrons and holes have the same relaxation time. At 300, 600 and 900 K the two sets disagree even in its sign, so the bands alone don't settle it. At 300 K they hold only for a perfect crystal, since a real one's defects can outnumber so few carriers."]}, "run_times": {"this_property": ["r²SCAN single point, 2 runs (6 atoms): 6 s (64 k-points) and 7 s (338 k-points) on 4 vCPUs (AMD EPYC).", "r²SCAN single point with band energies, 2 runs (6 atoms, 169 k-points): 9 s (bands at 14 k-points) and 13 s (bands at 88 k-points) on 4 vCPUs (AMD EPYC).", "r²SCAN+SOC single point with band energies, 4 runs (6 atoms, 98 k-points): from 9 s (bands at 42 k-points) to 18 s (bands at 119 k-points) on 16 vCPUs (AMD EPYC), summing to 55 s.", "r²SCAN+SOC single point with band energies, 4 runs (6 atoms, 98 k-points): from 71 s to 6.2 min (both of those: bands at 214 k-points) on 4 vCPUs (Intel Xeon), summing to 10 min.", "BoltzTraP2, band interpolation and Boltzmann transport, 3 runs (6 atoms, 7 bands): from 33 s to 61 s (both of those: 1,100 irreducible k-points) on 4 vCPUs (AMD EPYC), summing to 2.2 min.", "BoltzTraP2, band interpolation and search for valleys (6 atoms, 7 bands, 251 irreducible k-points): 11 s on 4 vCPUs (Intel Xeon).", "Together these used 68 vCPU-minutes."]}}